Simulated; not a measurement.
{"formula": "Ag2InAlSe4", "space_group": "I-4", "property": "point defect", "of": {"defect": "Sn on In's site"}, "method": {"name": "DD-RSH-CAM supercell at one k-point, with the atoms held where r²SCAN+rVV10 left them after a search in PBEsol, and corrected for its size", "program": "VASP 6.6.1, with our DFT code for the band gap and the permittivities, and pydefect 0.10.1 for the correction", "known_error": "Seventeen donors' levels were 0.19 eV from measured ones on average, but the six deeper than 0.1 eV were 0.4 off and the worst 1.7."}, "notes": ["Charges from +1 to −1 were calculated, in a supercell of 48 atoms whose images lie 11.1 Å apart. There, at one mean-value k-point, away from Γ, VASP relaxed eight defect structures with PBEsol, and then, with r²SCAN+rVV10, the best at each charge that the defect held. A relaxation stops, often at its first step in the second functional, once it is predicted to gain under 4 meV more in the first or 8 meV in the second, and that gain is counted. One that runs out of steps may have up to 50 meV left. The size correction (after Kumagai and Oba) uses a static permittivity of 9.6 to 9.7 by axis.", "Only the nearest neighbours are listed, so longer bonds may be left out.", "The remaining notes are on the crystal's structure and ground state.", "r²SCAN+rVV10 puts Cu's and Ag's filled d levels too high, so such a compound's gap is typically 0.6 to 1.1 eV too narrow, and can close."], "caution": "Some of these results are doubtful; see the notes after them.", "values": {"host_band_gap_eV": 2.1, "stable_charges": [1, 0, -1], "transition_levels": [{"charges": "+1/0", "above_valence_band_eV": 1.78, "below_conduction_band_eV": 0.32}, {"charges": "0/-1", "above_valence_band_eV": 2.02, "below_conduction_band_eV": 0.08}]}, "structure": {"cell": {"a": 6.051, "c": 11.316}, "sites": [["Ag", "2a", 0, 0, 0], ["Ag", "2c", 0, 0.5, 0.25], ["In", "2b", 0, 0, 0.5], ["Al", "2d", 0, 0.5, 0.75], ["Se", "8g", 0.2292, 0.2652, 0.632]], "relaxed_in": "r²SCAN+rVV10", "starting_structure": "a calculated one from the Materials Project"}, "ground_state": {"method": "r²SCAN+rVV10", "program": "our DFT code", "energy_above_hull_meV_per_atom": 1, "magnetic_order": "none"}, "notes_on_the_results": {"notes": ["VASP then ran DD-RSH-CAM on three of the defect's structures and on the perfect cell, with the atoms held. Those are the states that were stable in r²SCAN or might become so, and the hybrid hasn't tested any other charge. The valence-band top is the perfect cell's highest level, moved by r²SCAN's step from its k-point to the true top, and the gap of 2.1 eV is DD-RSH-CAM's by our DFT code. DD-RSH-CAM's share of exact exchange falls from 100% at short range to 14% at long range, which is the inverse of the crystal's electronic permittivity, and is half way between at 0.4 Å.", "As the Fermi level rises through the gap, the defect's charge goes from +1 to 0, then −1. (+1/0) lies 1.78 eV above the valence-band top and 0.32 eV below the conduction-band bottom. (0/−1) lies 2.02 eV above the valence-band top and 0.08 eV below the conduction-band bottom.", "Counting from the valence-band top, the study from r²SCAN+rVV10's energies, in HSE06's gap of 1.6 eV, has (+1/0) at 1.30 eV; (0/−1) at 1.49 eV. That puts (+1/0) 0.31 eV and (0/−1) 0.11 eV below HSE06's conduction-band bottom.", "At a charge of +1, it has 4 Se at 2.57 Å, where In had 4 Se at 2.59 Å. At a charge of 0, with one unpaired electron and 87% of the atoms' spin on one Sn and four Se, it has 4 Se at 2.69 Å, where In had 4 Se at 2.59 Å. At a charge of −1, it has 4 Se at 2.81 to 2.88 Å and 1 Ag at 3.36 Å, where In had 4 Se at 2.59 Å, and lies 0.8 Å off the site.", "The level (0/−1) lies so near the conduction-band bottom that the charge −1 may not be stable."]}, "run_times": {"this_property": ["Our DFT code, r²SCAN DFPT permittivity and Born charges with their ground state (8 atoms, 5×5×5 k-mesh, 8×8×8 k-mesh for the density and further k-points of its own for the field's response): 79 s on 16 vCPUs (AMD EPYC).", "Our DFT code, RPA@r²SCAN dielectric matrix at one q-point with its ground state (8 atoms, 4 k-points, 864 empty bands, 150 eV screening cutoff): 24 s on 16 vCPUs (AMD EPYC).", "Our DFT code, DD-RSH-CAM single point (8 atoms, 75 k-points): 62 s on 16 vCPUs (AMD EPYC).", "Our DFT code, DD-RSH-CAM's screened stand-in single point with band energies (8 atoms, 75 k-points, bands at 2 k-points): 95 s on 16 vCPUs (AMD EPYC).", "Our DFT code, r²SCAN single point, 2 runs (8 atoms): 12 s (200 k-points) and 14 s (4×4×4 k-mesh) on 4 vCPUs.", "Our DFT code, r²SCAN single point with band energies, 3 runs (8 atoms): from 7 s (5×5×5 k-mesh, bands at 4 k-points) to 13 s (4×4×4 k-mesh, bands at 3 k-points) on 4 vCPUs, summing to 31 s.", "Our DFT code, HSE06 single point with band energies (8 atoms, 75 k-points, bands at 2 k-points): 43 s on 16 vCPUs (AMD EPYC).", "Our DFT code, r²SCAN DFPT Γ-point phonons, permittivity and Born charges with their ground state (8 atoms, 5×5×5 k-mesh, 8×8×8 k-mesh for the density and further k-points of its own for the field's response): 3.4 min on 4 vCPUs (AMD EPYC).", "pydefect, finite-size charge corrections, 14 runs: 2 to 3 s each on 4 vCPUs, summing to 31 s.", "Its runs, timed or not, include those on the perfect crystal, and the semilocal search for the defect's structures."]}}